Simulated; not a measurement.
{"property": "XPS core-level shifts at a defect", "host": "rutile SnO₂", "formula": "SnO2", "space_group": "P4_2/mnm", "defect": "Sb on a site of Sn next to a vacancy of O", "symbol": "Sb_Sn–v_O(+1)", "charge": 1, "series": ["Core-level shifts of Sb in rutile SnO₂", "Core-level shifts of the host's atoms around a guest on a site of Sn next to a vacancy of O in rutile SnO₂"], "method": "Every value is calculated by DFT, and not measured, in the plane-wave PAW program VASP 6.6.1. The cell has 120 sites, on a lattice from r²SCAN in our DFT code, with one mean-value k-point, a cutoff of 410 eV and the PAW files O, Sb_d_GW and Sn_d. The start is the lowest state of this charge in an earlier search of many sites, shapes and spins, in r²SCAN and HSE06. Its relaxation is in the meta-GGA r²SCAN, as a closed shell. That state's bonds, charges and core levels are used to choose at most three atoms, within 5.5 Å of the defect. On that structure, r²SCAN, the screened hybrid HSE06 and the GGA PBEsol give each one's binding energy as the difference of two total energies (ΔSCF), without and with a whole core hole. Its electron leaves the cell, the valence electrons relax, and the atoms and the other core electrons are held. The hole has no spin, and there is no spin–orbit coupling. Such an energy holds a constant of the PAW file, so only its shift is given, from a reference in the same supercell. Our own code aligns each cell with the perfect one by its far atoms' core levels, and takes out the potential of a charged defect's images, as Kumagai and Oba's point charges (Phys. Rev. B 89, 195205) in the crystal's calculated static permittivity. Bader charges are from critic2, with the smooth valence density summed in the whole density's basins, so they can differ from all-electron ones. The warm-ups start from neutral atoms' density, which in a charged cell draws a harmless warning from VASP's mixer (BRMIX).", "definitions": "A positive shift is to a higher binding energy. It's that between two peaks of one sample, with one Fermi level, in the limit of few defects. A defect that moves the Fermi level also moves all the peaks together, which isn't counted. A charged defect's own potential is counted, with no screening by free carriers or by a nearby defect of the other sign. The initial-state part is from the Kohn–Sham core level in the ground state, and the screening part is the rest, which is negative where the electrons screen the hole better than at the reference. The final state is the one that an SCF with a closed shell reached, and there are no satellites, widths or intensities. Few atoms lie beside a dilute defect, so a shift doesn't show that its peak could be seen. A small v is a vacancy.", "lab_check": "This method missed its lab check, whose mark was a mean miss of 25%. On 36 shifts of a host's atom with one or two known bonds changed, r²SCAN's mean miss was 0.63 eV, or 56% of the measured shifts' mean size (59% in HSE06 and 52% in PBEsol). Of the 34 that were measured at 0.3 eV or more, it gave 33 the right sign and 1 almost no shift, but it gave the smaller shift of Si–H in silicon the wrong sign. All are lines of O, C, Si, Ge or As, so no metal's line was checked, and none was measured at a lone defect in a bulk crystal. They are of the same bond at a surface, at an interface or in a film, where its strain, screening and charge differ. Our shift was too large in 13 of the 14 where our defect was charged (mostly O–H), and too small in 15 of the 22 where it was neutral. On 6 shifts between two forms of a guest, mostly in heavily doped or implanted samples, r²SCAN's mean miss was 2.55 eV (89%), with every sign right. Most of that miss is from two shifts in SiO₂ between forms of opposite charge, which it made about 2.5 times too large.", "known_error": "In our tests in r²SCAN, a cell about twice as large moved 35 shifts at 16 charged defects by a mean 0.02 eV (1.5% of their mean size) and at most 0.08, and 12 shifts at 6 neutral ones by a mean 0.04 eV (6%) and at most 0.15, at a deep defect in silicon. A cutoff of 600 eV with harder PAW files for the light elements moved 20 shifts by a mean 0.01 eV (0.7%). Like atoms' core levels in the perfect cells differ by up to 0.04 eV, and mostly by under 0.01, so a shift of under 0.1 eV means little. Searching 61 defects again, with three times the random moves, found a lower state at 7 of their 183 stable charges (4%).", "notes": ["Any electrons in the empty site are counted in its neighbours' Bader charges, and can be shared out unevenly among like atoms, so only their sum is reliable."], "lines": [{"line": "Sb 3d", "atom": "Sb1", "which": "the defect's own Sb", "neighbours_in_r²SCAN": "5 O at 2.07 to 2.13 Å", "Bader_charge_in_r²SCAN_e": 2.12, "against": "the line of Sb_Sn(+1) in the same crystal", "shift_eV": {"r²SCAN": -1.19, "HSE06": -1.22, "PBEsol": -1.01}, "agreement_between_methods": "The three methods agree on the sign. They span 0.21 eV, or 18% of their mean size.", "parts_in_r²SCAN_eV": {"initial_state": -0.88, "screening": -0.31}, "alignment_and_images_included_in_r²SCAN_eV": -0.03, "reference_sites_in_r²SCAN": [{"neighbours": "6 O at 2.00 Å", "Bader_charge_e": 3.05}]}, {"line": "O 1s", "atom": "O6", "which": "the O whose bonds the defect changes most, or one of several such, which is on or near a site of its own, 2.1 Å from the nearest part of the defect", "neighbours_in_r²SCAN": "2 Sn at 2.04 to 2.07 Å and 1 Sb at 2.13 Å", "Bader_charge_in_r²SCAN_e": -1.26, "against": "the line of O in the perfect crystal", "shift_eV": {"r²SCAN": 0.18, "HSE06": 0.16, "PBEsol": 0.23}, "agreement_between_methods": "The three methods agree on the sign. They span 0.07 eV, or 37% of their mean size.", "parts_in_r²SCAN_eV": {"initial_state": 0.54, "screening": -0.36}, "alignment_and_images_included_in_r²SCAN_eV": 0.23, "reference_sites_in_r²SCAN": [{"neighbours": "3 Sn at 2.06 to 2.07 Å", "Bader_charge_e": -1.29}]}, {"line": "Sn 3d", "atom": "Sn8", "which": "the Sn whose bonds the defect changes most, or one of several such, which is on or near a site of its own, 2.2 Å from the nearest part of the defect", "neighbours_in_r²SCAN": "5 O at 2.00 to 2.07 Å", "Bader_charge_in_r²SCAN_e": 2.42, "against": "the line of Sn in the perfect crystal", "shift_eV": {"r²SCAN": 0.51, "HSE06": 0.57, "PBEsol": 0.52}, "agreement_between_methods": "The three methods agree on the sign. They span 0.06 eV, or 11% of their mean size.", "parts_in_r²SCAN_eV": {"initial_state": 0.82, "screening": -0.31}, "alignment_and_images_included_in_r²SCAN_eV": 0.23, "reference_sites_in_r²SCAN": [{"neighbours": "6 O at 2.06 to 2.07 Å", "Bader_charge_e": 2.58}]}], "structure_in_r²SCAN": {"shape": "One Sb lies on a 6-fold site of Sn, with 5 O at 2.07 to 2.13 Å. A 3-fold site of O is empty, 1.88 Å from the Sb.", "largest_force_eV_per_Å": 0.03, "triplet_above_the_closed_shell_at_this_structure_and_k_point_eV": 1.97, "nearest_and_most_shifted_atoms": {"columns": "atom, x, y and z (Å from the defect's middle), Bader charge (e), and initial-state shift (eV; O 1s, Sb 3d and Sn 3d) from its own site in the perfect crystal, or for one of the defect's own atoms from its reference", "rows": ["Sb1 -0.397 0.399 -0.754 +2.12 -0.88", "O2 0.423 -0.422 -2.467 -1.28 +0.41", "O3 -1.378 1.377 -2.291 -1.27 +0.50", "O4 -1.989 -0.940 -0.853 -1.28 +0.35", "O5 0.934 1.999 -0.850 -1.28 +0.35", "O6 -1.467 1.463 0.754 -1.26 +0.54", "Sn7 1.964 -1.961 0.733 +2.43 +0.82", "Sn8 -0.639 0.638 2.427 +2.42 +0.82", "O9 0.883 -2.703 2.298 -1.27 +0.63", "O10 2.710 -0.879 2.299 -1.27 +0.61", "O11 -1.934 -0.934 2.317 -1.27 +0.53", "O12 0.927 1.942 2.319 -1.27 +0.54", "O13 2.739 -0.898 -0.826 -1.27 +0.61", "O14 0.909 -2.744 -0.830 -1.27 +0.59", "O15 0.370 -0.366 3.930 -1.27 +0.39", "Sn16 -0.533 0.529 -4.017 +2.57 +0.30"]}, "references": {"Sb_Sn(+1)": "One Sb lies on a 6-fold site of Sn, with 6 O at 2.00 Å."}, "primitive_cell_Å": ["0.0000 0.0000 3.2007", "4.7596 0.0000 0.0000", "0.0000 4.7596 0.0000"], "supercell_matrix": [[-2, 2, -1], [2, -1, -2], [-2, -2, 1]], "nearest_image_Å": 12.4}, "run_times": ["r²SCAN relaxation in VASP, with core levels and a triplet's single point, 2 runs (119 to 120 atoms): 605 to 914 s each on 16 vCPUs (AMD EPYC).", "r²SCAN relaxation of the perfect cell in VASP, with core levels (120 atoms): 275 s on 16 vCPUs (AMD EPYC).", "r²SCAN single point in VASP, and its Bader charges in critic2, 3 runs (119 to 120 atoms): 169 to 281 s each on 16 vCPUs (AMD EPYC).", "r²SCAN single points without a core hole and with each, in VASP, from a semilocal warm-up, 4 runs (119 to 120 atoms): 372 to 661 s each on 16 vCPUs (AMD EPYC).", "HSE06 single point without a core hole, in VASP, from a semilocal warm-up, 3 runs (119 to 120 atoms): 693 to 1,128 s each on 16 vCPUs (AMD EPYC).", "HSE06 single point with a core hole, in VASP, from a semilocal warm-up, 6 runs (119 to 120 atoms): 807 to 1,626 s each on 16 vCPUs (AMD EPYC, Intel Xeon).", "PBEsol single points without a core hole and with each, in VASP, from a semilocal warm-up, 4 runs (119 to 120 atoms): 220 to 361 s each on 16 vCPUs (AMD EPYC, Intel Xeon).", "PBEsol single point without a core hole, in VASP, from a semilocal warm-up (120 atoms): 95 s on 16 vCPUs (Intel Xeon)."]}